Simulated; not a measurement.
{"formula": "Cs3TlMn2I8", "space_group": "P-3m1", "property": "electric field gradients and quadrupole couplings", "method": {"name": "r²SCAN+U+rVV10 (U = 1.7 eV on Mn)", "program": "dft", "known_error": "In our tests on 74 crystals, none a known magnet or with a U, 83 quadrupole couplings lay typically 10% from the measured ones, but small ones can be far off, and in four salts with nearly degenerate d orbitals Fe's Mössbauer splittings were mostly 1.6 to 3 times too large."}, "notes": ["The gradients are for atoms at rest. Vzz is the tensor's principal value of largest size. A coupling is the size of eQVzz/h, for the isotope's tabulated quadrupole moment Q (Stone, IAEA, INDC(NDS)-0833, 2021). A site's number counts its element's sites in the structure's order.", "Spin–orbit coupling is left out, which can move the gradients at and beside Tl and I. In our tests it moved some heavy elements' by next to nothing, and Bi's in Bi₂Se₃ by over half.", "We haven't compared a gradient at Tl with measurement, so the known error doesn't cover it.", "The gradients are those of the magnetic state, whose order, uneven filling of the orbitals or slight distortion can give a site a gradient or an asymmetry that the structure's symmetry forbids. Where it makes a site's atoms differ, the largest is given. An NQR line leaves out the hyperfine field of that order, which would split it.", "The remaining notes are on the crystal's structure and ground state.", "In our tests on five chlorides and bromides, the gap in r²SCAN with a U was up to 1.5 eV too narrow.", "With spin–orbit coupling a gap in r²SCAN+U+rVV10 is usually too narrow, so it needn't be nearer the real one than the gap without.", "r²SCAN+U+rVV10 can choose the wrong magnetic order, or give one to a crystal that really has none."], "structure": {"cell": {"a": 8.48, "c": 10.808}, "sites": [["Cs", "1a", 0, 0, 0], ["Cs", "2d", "1/3", "2/3", 0.4], ["Tl", "1b", 0, 0, 0.5], ["Mn", "2d", "1/3", "2/3", 0.8158], ["I", "2d", "1/3", "2/3", 0.0599], ["I", "6i", 0.1674, 0.8326, 0.7049]], "relaxed_in": "r²SCAN+U+rVV10 (U = 1.7 eV on Mn)", "starting_structure": "a calculated one from the Alexandria database"}, "values": {"sites": {"Cs1": {"Vzz_1e21_V_per_m2": -3.96, "asymmetry": 0.0, "isotope": "133Cs", "quadrupole_coupling_size_MHz": 0.329, "highest_NQR_line_MHz": 0.07}, "Cs2": {"Vzz_1e21_V_per_m2": -4.57, "asymmetry": 0.0, "isotope": "133Cs", "quadrupole_coupling_size_MHz": 0.379, "highest_NQR_line_MHz": 0.081}, "Tl": {"Vzz_1e21_V_per_m2": -4.67, "asymmetry": 0.0}, "Mn": {"Vzz_1e21_V_per_m2": -2.92, "asymmetry": 0.0, "isotope": "55Mn", "quadrupole_coupling_size_MHz": 23.3, "highest_NQR_line_MHz": 7.0}, "I1": {"Vzz_1e21_V_per_m2": 25.1, "asymmetry": 0.0, "Vzz_axis": "along c (towards a neighbouring Mn)", "isotope": "127I", "quadrupole_coupling_size_MHz": 418, "highest_NQR_line_MHz": 125}, "I2": {"Vzz_1e21_V_per_m2": 22.6, "asymmetry": 0.15, "Vzz_axis": "towards a neighbouring Mn", "isotope": "127I", "quadrupole_coupling_size_MHz": 376, "highest_NQR_line_MHz": 112}}}, "ground_state": {"method": "r²SCAN+U+rVV10", "program": "dft", "energy_above_hull_meV_per_atom": 65, "magnetic_order": "antiferromagnetic"}, "notes_on_the_results": {"notes": ["By Löwdin's projections, I1's p orbital along the axis of Vzz holds 1.72 electrons, and the two across it 1.92 each on average; I2's p orbital along the axis of Vzz holds 1.72 electrons, and the two across it 1.87 each on average. These counts move charge from anions to cations, so they compare only between sites with like neighbours, and to about 0.03 electron. In our tests an imbalance of under 0.2 electron followed the gradient poorly."]}, "run_times": {"this_property": ["r²SCAN+U+rVV10 single point with electric field gradients (14 atoms, 72 k-points, spin-polarised): 83 s on 16 vCPUs (Intel Xeon).", "r²SCAN+U+rVV10 single point (14 atoms, 72 k-points, spin-polarised): 65 s on 16 vCPUs (Intel Xeon).", "Together these used 39 vCPU-minutes."]}}